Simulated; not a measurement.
{"formula": "Mg8Ga3", "space_group": "P-1", "property": "relaxed structure and formation energy", "method": {"name": "r²SCAN", "program": "dft", "known_error": "On alloys and other crystals with few anions or none in our tests, it missed measured formation enthalpies by 0.05 eV per atom and volumes by 1.5% on average. Its competing phases and elements may have used any of our builds. Put on one zero, their energies agreed within 0.13 meV per atom in nine of ten, but about one magnetic run in fifty ended in another state."}, "notes": ["A learned potential took the relaxation's first steps, and DFT finished it. No distortion of lower symmetry was looked for, except any that an order of spins or orbitals brings, so the crystal may be unstable against one.", "The hull is built from a list of measured and predicted phases of these elements, in the same method. Most of those were relaxed by a learned potential and then loosely by DFT, which in a few left the potential's cell as it was.", "The states at the Fermi level are averaged over about 0.1 eV.", "A label such as Mg1 counts that element's sites, in the structure's order.", "The formation energy is relative to hcp Mg and α-Ga.", "Our list of phases has no other structure of this formula, so none was compared."], "structure": {"cell": {"a": 8.028, "b": 8.223, "c": 8.289, "alpha": 98.53, "beta": 101.84, "gamma": 119.84}, "sites": [["Mg", "2i", 0.0285, 0.7107, 0.1614], ["Mg", "2i", 0.0329, 0.7021, 0.7999], ["Mg", "2i", 0.1619, 0.1244, 0.3969], ["Mg", "2i", 0.2023, 0.5092, 0.6087], ["Mg", "2i", 0.2754, 0.1481, 0.8044], ["Mg", "2i", 0.3858, 0.4053, 0.1478], ["Mg", "2i", 0.4248, 0.7742, 0.3895], ["Mg", "2i", 0.4498, 0.0585, 0.1654], ["Ga", "1a", 0, 0, 0], ["Ga", "1h", 0.5, 0.5, 0.5], ["Ga", "2i", 0.181, 0.8424, 0.5364], ["Ga", "2i", 0.3219, 0.6612, 1.0005]], "relaxed_in": "r²SCAN", "before_relaxation": {"source": "a guess, made by putting other elements into a known structure and scaling its cell", "space_group": "P-1", "cell": {"a": 8.15, "b": 8.222, "c": 8.282, "alpha": 99.08, "beta": 100.97, "gamma": 119.7}, "sites": [["Mg", "2i", 0.0319, 0.701, 0.15], ["Mg", "2i", 0.0458, 0.7122, 0.7982], ["Mg", "2i", 0.1675, 0.1224, 0.3906], ["Mg", "2i", 0.202, 0.4985, 0.6097], ["Mg", "2i", 0.2747, 0.1527, 0.8002], ["Mg", "2i", 0.3791, 0.4012, 0.1495], ["Mg", "2i", 0.4207, 0.7693, 0.3938], ["Mg", "2i", 0.4597, 0.061, 0.1696], ["Ga", "1a", 0, 0, 0], ["Ga", "1h", 0.5, 0.5, 0.5], ["Ga", "2i", 0.176, 0.8407, 0.5265], ["Ga", "2i", 0.3271, 0.6629, 0.9997]]}}, "values": {"formation_energy_eV_per_atom": -0.129, "energy_above_hull_meV_per_atom": 7, "cohesive_energy_eV_per_atom": 2.15, "band_gap_eV": 0.0, "states_at_fermi_level_per_eV_per_atom": 0.29, "unenhanced_sommerfeld_coefficient_mJ_per_K2_per_mol_of_atoms": 0.68, "density_g_per_cm3": 3.02, "volume_Å3_per_atom": 20.18, "magnetic_order": "none", "dimensions_of_bonding": 3, "is_polar": false, "nearest_neighbours_Å": {"Mg–Ga": 2.74}, "neighbours": {"Mg1": "4 Ga at 2.78 to 3.09 Å and 8 Mg at 2.99 to 3.34 Å", "Mg2": "3 Ga (1 at 2.76, 1 at 2.82 and 1 at 2.91 Å) and 10 Mg at 2.99 to 3.58 Å", "Mg3, Mg6 and Mg7": "4 Ga at 2.74 to 3.09 Å and 9 Mg at 2.94 to 3.58 Å", "Mg4": "4 Ga at 2.75 to 3.06 Å and 8 Mg at 3.03 to 3.29 Å", "Mg5": "3 Ga (2 at 2.75 and 1 at 2.89 Å) and 9 Mg at 2.94 to 3.38 Å", "Mg8": "4 Ga (2 at 2.89, 1 at 3.09 and 1 at 3.35 Å) and 11 Mg at 3.15 to 3.52 Å", "Ga1": "12 Mg at 2.89 to 3.35 Å [icosahedron]", "Ga2": "8 Mg (2 at 2.74, 4 at 2.75 and 2 at 2.83 Å) [cube]", "Ga3 and Ga4": "10 Mg at 2.74 to 3.09 Å"}, "lowest_mixture_of_other_formulas": [{"formula": "Mg5Ga2", "space_group": "Ibam", "share_of_atoms": 0.955, "formation_energy_eV_per_atom": -0.142, "structure_is_from": "the Materials Project"}, {"formula": "Mg", "share_of_atoms": 0.045}], "energy_above_that_mixture_meV_per_atom": 7}, "notes_on_the_results": {"notes": ["No moments survive from a start with parallel spins."]}, "run_times": {"relaxation_and_ground_state": ["The learned potential PET-MAD, first guess at the structure, which DFT may not use (22 atoms): 13 s on 4 vCPUs (AMD EPYC).", "r²SCAN single point, 4 runs (22 atoms): from 16 s (100 k-points, light settings) to 31 s (6×6×6 k-mesh) on 16 vCPUs (Intel Xeon), summing to 93 s.", "r²SCAN relaxation, 2 runs (22 atoms, 4 steps): 31 s (100 k-points) and 60 s (6×6×6 k-mesh) on 16 vCPUs (Intel Xeon).", "r²SCAN single point with band energies (22 atoms, 120 k-points, bands at 301 k-points): 44 s on 16 vCPUs (Intel Xeon).", "Together these used 62 vCPU-minutes."]}}